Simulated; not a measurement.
{"formula": "La10Se19", "space_group": "P4_2/n", "property": "point defect", "of": {"defect": "Sb on Se's site", "site": ["Se", "8g", 0.0708, 0.6145, 0.7492]}, "method": {"name": "HSE06 supercell at one k-point, with the atoms held where r²SCAN+rVV10 left them after a search in PBEsol, and corrected for its size", "program": "VASP 6.6.1, with our DFT code for the band gap and the permittivities, and pydefect 0.10.1 for the correction"}, "notes": ["Only the nearest neighbours are listed, so longer bonds may be left out."], "caution": "Some of these results are doubtful; see the notes after them.", "structure": {"origin_choice": 2, "cell": {"a": 9.462, "c": 17.107}, "sites": [["La", "4e", 0.75, 0.25, 0.1153], ["La", "8g", 0.043, 0.1528, 0.3795], ["La", "8g", 0.0543, 0.1482, 0.8964], ["Se", "2a", 0.25, 0.25, 0.25], ["Se", "4e", 0.75, 0.25, 0.4341], ["Se", "8g", 0.028, 0.6786, 0.2504], ["Se", "8g", 0.0486, 0.1522, 0.0736], ["Se", "8g", 0.0525, 0.1488, 0.5631], ["Se", "8g", 0.0708, 0.6145, 0.7492]], "relaxed_in": "r²SCAN+rVV10", "starting_structure": "a calculated one from the Materials Project"}, "values": {"host_band_gap_eV": 1.05}, "ground_state": {"method": "r²SCAN+rVV10", "program": "our DFT code", "energy_above_hull_meV_per_atom": 0, "magnetic_order": "none"}, "notes_on_the_results": {"notes": ["Charges from +1 to −1 were calculated, in a supercell of 58 atoms whose images lie 9.5 Å apart. There, at one mean-value k-point, away from Γ, VASP relaxed eleven defect structures with PBEsol, and then, with r²SCAN+rVV10, the best at each charge that the defect held. A relaxation stops, often at its first step in the second functional, once it is predicted to gain under 4 meV more in the first or 8 meV in the second, and that gain is counted. One that runs out of steps may have up to 50 meV left. The size correction (after Kumagai and Oba) uses a static permittivity of 16 to 29 by axis. Of three sites it is on the one that is lowest at a charge of −1, by 0.93 and 1.97 eV in PBEsol. Its other charges were started only there, and on another site its levels may differ. Of the six sites that Se has, only three were calculated.", "VASP then ran HSE06 on two of the defect's structures and on the perfect cell, with the atoms held. Those are the states that were stable in r²SCAN or might become so, and the hybrid hasn't tested any other charge. The valence-band top is the perfect cell's highest level, moved by r²SCAN's step from its k-point to the true top, and the gap of 1.0 eV is HSE06's by our DFT code.", "As the Fermi level rises through the gap, the defect's charge seems to go from +1 to −1. (+1/−1) isn't settled: at a charge of 0, not every starting structure settled in the search for a distortion that traps its hole. Whatever that state's energy, the charges +1 and −1 cross 0.49 eV above the valence-band top and 0.56 eV below the conduction-band bottom, so the acceptor level is at least that deep. The charge of +1 may not be stable at all, since the state at a charge of 0 may lie lower.", "Counting from the valence-band top, the study from r²SCAN+rVV10's energies, in the same gap, has (+1/−1) unsettled at 0.39 eV. Not all of that study's levels are settled.", "At a charge of −1, it has 3 Se at 2.63 to 3.08 Å and 1 La at 3.18 Å, where Se had 2 Se at 2.51 to 2.93 Å and 1 La at 3.05 Å. At a charge of +1, it has 3 Se at 2.59 to 3.13 Å, where Se had 3 Se at 2.51 to 3.29 Å and 1 La at 3.05 Å (of which 1 La is now 3.31 Å away and 1 Se is now 3.34 Å away), and lies 0.4 Å off the site.", "Much of the conduction-band bottom lies on La, whose 4f levels r²SCAN+rVV10 misplaces, so the defect's levels are less sure than usual. Not every starting structure settled in the search for a distortion that traps a hole at a charge of −1, so a lower state at a charge of 0 may have been missed.", "The remaining notes are on the crystal's structure and ground state.", "At its size, the gap in r²SCAN+rVV10 is typically 20 to 40% too narrow, by our tests, and can be under half the real one."], "on_the_method": {"known_error": "Only two deep acceptors' levels were checked, which were 0.06 and 0.13 eV deeper than measured."}}, "run_times": {"this_property": ["Our DFT code, r²SCAN single point, 2 runs (58 atoms): 16 s (8 k-points) and 30 s (36 k-points) on 16 vCPUs (AMD EPYC).", "Our DFT code, r²SCAN single point with band energies, 6 runs (58 atoms, 18 k-points): from 30 s (bands at 4 k-points) to 71 s (bands at 25 k-points) on 16 vCPUs, summing to 5.2 min.", "Our DFT code, HSE06 single point with band energies (58 atoms, 4 k-points, bands at 2 k-points): 34 min on 32 vCPUs (AMD EPYC).", "Our DFT code, r²SCAN DFPT Γ-point phonons, permittivity and Born charges with their ground state (58 atoms, 18 k-points, further k-points of its own for the field's response): 15 min on 16 vCPUs (AMD EPYC).", "pydefect, finite-size charge corrections, 20 runs: 2 to 4 s each on 4 vCPUs (AMD EPYC), summing to 52 s.", "Its runs, timed or not, include those on the perfect crystal, and the semilocal search for the defect's structures."]}}